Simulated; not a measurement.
{"formula": "K3Pu(BO3)2", "space_group": "C2/m", "property": "magnetic ground state among collinear orders", "method": {"name": "r²SCAN", "program": "dft", "known_error": "On compounds of Ce, Yb and the actinides in our tests, it told rightly whether a magnet has a net moment or is an antiferromagnet in 29 of 41, and gave moments to 30 of 43 that have no magnetic order."}, "notes": ["The moments are spins alone, and a site's is that within a sphere whose radius is about 0.4 of its atom's shortest bond.", "The values with spin–orbit coupling rest on a further run, with no atom moved and the spins started along c. All the others leave it out. A small change in an actinide's spin doesn't show that the coupling matters little.", "A partly filled 5f shell has several states in r²SCAN, and a calculation can end in one that is up to 0.1 eV per atom above the lowest, with another gap and another ranking of the magnetic orders. An order of the 5f electrons can distort a crystal far more here than it really does: in our tests it strained a cubic one by 3.5%.", "The moments on plutonium are the spins alone, without the orbital moment, which opposes the spin and is usually as large or larger. The real moments on plutonium, and their order, may be quite different, or they may vanish. With five 5f electrons plutonium's real moment is about 1 μB at most, and with six it is zero, so a larger spin here doesn't mean a larger real moment.", "r²SCAN puts the filled 5f levels of plutonium too high and the empty ones too low, so the real gap may be much wider than r²SCAN's, as it was by 1.5 to 2 eV in our tests of three dioxides.", "With spin–orbit coupling a gap in r²SCAN is usually too narrow, so it needn't be nearer the real one than the gap without."], "caution": "Some of these results are doubtful; see the notes after them.", "structure": {"cell": {"a": 9.661, "b": 5.611, "c": 6.829, "beta": 96.84}, "sites": [["K", "2a", 0, 0, 0], ["K", "4i", 0.3365, 0, 0.7598], ["Pu", "2c", 0, 0, 0.5], ["B", "4i", 0.3352, 0, 0.2881], ["O", "4i", 0.1979, 0, 0.3263], ["O", "8j", 0.0956, 0.2867, 0.7316]], "relaxed_in": "r²SCAN", "starting_structure": "a calculated one from the Alexandria database"}, "values": {"magnetic_order": "ferromagnetic", "kind_of_order_is_decided_in_this_method": false, "net_moment_μB_per_formula_unit": 5.0, "magnetisation_T": 0.32, "site_moments_μB": {"Pu": 4.44}, "with_spin_orbit": {"sizes_of_spin_moments_μB": {"Pu": 4.28}, "net_spin_moment_μB_per_formula_unit": 4.86}, "without_it_on_the_same_k_points": {"sizes_of_spin_moments_μB": {"Pu": 4.44}, "net_spin_moment_μB_per_formula_unit": 5.0}, "list_of_orders_from_another_structure_or_filling": [{"order": "spins opposed in none of the Pu–Pu pairs at 5.59 Å and all at 6.83 Å", "energy_meV_per_magnetic_atom": 0.0}, {"order": "parallel spins", "energy_meV_per_magnetic_atom": 0}, {"order": "spins opposed in half of the Pu–Pu pairs at 5.59 Å and none at 6.83 Å", "energy_meV_per_magnetic_atom": 0.8}, {"order": "spins opposed in all of the Pu–Pu pairs at 5.59 Å and none at 6.83 Å", "energy_meV_per_magnetic_atom": 1.5}]}, "ground_state": {"method": "r²SCAN", "program": "dft", "energy_above_hull_meV_per_atom": 0}, "notes_on_the_results": {"notes": ["By their coarse meshes of k-points, the list's energies can be several meV off.", "The runs in the list of orders had another structure, spin state or filling of the orbitals than the ground state, so their energies don't measure the coupling of its spins.", "The crystal's relaxation began in space group P-3m1 with 12 atoms in the primitive cell, and didn't keep that symmetry.", "The magnetic order is undecided, since the lowest states are too close to rank with confidence. One of them has opposed spins and no net moment, and the values are for another.", "This is the lowest state found from 11 collinear starts. The list's distances and energies, per Pu, are from rougher runs with fewer k-points, on one structure close to the final one. With the two compared states relaxed and with the full k-points, the best other state lies within 0.1 meV per Pu of it. In the rougher runs, an opposed order at +1.5 meV per Pu has a gap in r²SCAN that is 0.13 eV wider than parallel spins'. The list leaves out further states, from +1.5 up.", "The starting structure's symmetry leaves electrons in a partly filled degenerate level, so strains that split it were tried too, and led to this state.", "Parallel spins gain 366 meV per Pu on leaving the crystal's symmetry, under which the electrons share a degenerate level's orbitals equally. That comes from filling some of those orbitals rather than others, together with the distortion, and mostly from the filling if the atoms hardly move.", "Spin–orbit coupling, which the search of orders leaves out, splits an f shell's levels by itself, so the real crystal may gain nothing by distorting."]}}